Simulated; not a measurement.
{"material": "P6₃/mmc Ti₂InN(0001) on P6₃/mmc Ru(0001)", "family": "joints between two conductors", "design": {"substrate": "Ru", "film": "Ti2InN", "fit": 1}, "method": "One abrupt interface between two stoichiometric slabs in vacuum, at 0 K, with the film strained to the substrate. Indices are on the axes of each space group's standard setting. Each crystal was relaxed beforehand in r²SCAN+rVV10 in VASP. The learned potential PET-MAD ranked its faces and endings, and with D3 chose the arrangement, and but for magnetic metals and some other magnets set the film's thinning and inner displacements and each slab's far face, which DFT holds as they are. r²SCAN+rVV10 in our DFT code (PAW, 480 eV, dipole correction) relaxed up to 6 Å on each side of the interface, and the same atoms of each slab alone, for up to three pairs of endings. The values are those of the pair with the highest work of separation less the cost of its two cuts, which is the potential's less what the bare slabs gain in DFT.", "check_against_measurements": {"summary": "The works were compared with published values for 30 pairs. The 6 pairs of solid elements, whose values rest on estimated surface energies, were 0.27 J/m² off (root mean square), but the 24 of a metal on a carbide, nitride or boride, mostly measured as liquid drops and then raised by 28% (the median by which the solid metals' calculated surface energies exceed their liquids' measured surface tensions), were 1.3 J/m² too high on average, and their differences hardly beat predicting none (1.15 against 1.26 J/m²). The work functions of 41 faces, nearly all of elements, were 0.31 eV off, and 0.11 eV too low on average. Works between other compounds, and the distance, are unchecked. About a fifth of the library was added after this comparison: most of its magnets, ordered alloys and semimetals, every crystal of over 24 atoms, and those with Pr, Nd or a noble gas.", "properties": {"work of separation": {"bar": "missed, with an error in a change of 1.18 J/m², against a bar of 0.45 and 1.44 for predicting no change", "least_change_taken_as_resolved": "1.45 J/m²"}, "contact potential": {"bar": "missed, with an error in a change of 0.41 eV, against a bar of 0.30 and 0.82 for predicting no change", "least_change_taken_as_resolved": "0.45 eV"}}}, "warnings": ["Nothing tests whether the two crystals would react, or whether this interface could be grown. Other faces, endings or oxygen contents can give very different values."], "substrate": {"formula": "Ru", "space_group": "P6_3/mmc", "lattice_lengths_A": [2.699, 2.699, 4.267], "face": "(0001)", "cells_in_the_ending": 1, "outer_planes_before_relaxing": "Ru, Ru at 2.1 Å", "bare_work_function_eV": 5.14}, "film": {"formula": "Ti2InN", "space_group": "P6_3/mmc", "lattice_lengths_A": [3.065, 3.065, 13.999], "face": "(0001)", "cells_in_the_ending": 1, "outer_planes_before_relaxing": "Ti, N at 1.1 Å, Ti at 2.2 Å", "note": "The lattice lengths are the unstrained crystal's, and the bare levels the strained film's.", "bare_work_function_eV": 4.91}, "fit": "3 cells of Ti₂InN(0001) on 4 of Ru(0001), with [01-10] along [11-20], in 25.2 Å² and 48 atoms; the film is strained by +1.7% and +1.7% in the plane and −1.0% along its normal", "values": {"work_of_separation_J_per_m2": 5.75, "shortest_distance_across_A": 2.45, "contact_potential_eV": -0.22}, "standard_errors": {}, "definitions": {"work_of_separation_J_per_m2": "The energy to part the interface into two relaxed slabs, with the film still strained.", "shortest_distance_across_A": "The shortest distance between an atom of the substrate and one of the film.", "contact_potential_eV": "The film's work function less the substrate's, on the bare faces that join."}, "search": ["the learned potential PET-MAD, with D3's dispersion, relaxed 32 placings of 2 pairs of endings, and has a work of separation of 5.86 J/m² for this one", "Ru ends, before relaxing and in one cell of its face, in Ru, Ru at 2.1 Å", "Ti₂InN ends, before relaxing and in one cell of its face, in Ti, N at 1.1 Å, Ti at 2.2 Å"], "other_endings": [], "bonding": "shortest distance across 2.45 Å (Ti–Ru, the film's atom first); contacts within 1.17 times their covalent radii and 0.7 Å of both atoms' shortest: Ti–Ru 23.8 per nm² at 2.45–2.82 Å", "structure": {"cell_A": [[5.398, 0.0, 0.0], [-2.699, 4.675, 0.0], [0.0, 0.0, 38.4]], "symbols": "Ru Ru Ru Ru Ru Ru Ru Ru Ru Ru Ru Ru Ru Ru Ru Ru Ru Ru Ru Ru Ru Ru Ru Ru In Ti N Ti In Ti N Ti In Ti N Ti In Ti N Ti In Ti N Ti In Ti N Ti", "substrate_atoms": 24, "positions_from_the_learned_potential_A": [[0.0, 1.56, 7.07], [1.35, 0.78, 9.13], [-0.0, 1.56, 11.28], [1.35, 0.79, 13.4], [-0.05, 1.55, 15.52], [1.3, 0.89, 17.63], [-1.35, 3.89, 7.07], [0.0, 3.12, 9.13], [-1.35, 3.89, 11.28], [-0.0, 3.12, 13.41], [-1.33, 3.94, 15.52], [0.0, 3.11, 17.68], [2.7, 1.56, 7.07], [4.05, 0.78, 9.13], [2.7, 1.56, 11.28], [4.04, 0.77, 13.4], [2.7, 1.55, 15.53], [3.98, 0.67, 17.63], [1.35, 3.89, 7.07], [2.7, 3.12, 9.13], [1.35, 3.89, 11.28], [2.71, 3.11, 13.4], [1.38, 3.85, 15.52], [2.83, 3.1, 17.63], [-2.69, 4.66, 31.33], [4.5, 1.55, 28.88], [0.9, 1.55, 27.8], [2.7, 4.67, 26.73], [-0.9, 1.56, 24.39], [-2.7, 4.67, 22.05], [0.92, 1.53, 20.99], [-0.85, 1.62, 19.85], [2.71, 1.54, 31.33], [1.8, 3.11, 28.88], [3.6, 3.11, 27.8], [2.7, 1.55, 26.73], [1.8, 3.12, 24.39], [2.7, 1.55, 22.05], [3.57, 3.11, 20.99], [1.72, 3.12, 19.85], [0.01, 3.1, 31.33], [-0.9, 4.67, 28.88], [0.9, 4.67, 27.8], [0.0, 3.11, 26.73], [1.8, 0.0, 24.39], [0.0, 3.11, 22.06], [3.61, 0.02, 20.99], [-0.86, 4.59, 19.85]], "relaxed_positions_A": [[0.0, 1.56, 7.07], [1.35, 0.78, 9.13], [-0.0, 1.56, 11.28], [1.34, 0.79, 13.41], [-0.02, 1.55, 15.51], [1.33, 0.87, 17.64], [-1.35, 3.89, 7.07], [0.0, 3.12, 9.13], [-1.35, 3.89, 11.28], [-0.01, 3.12, 13.42], [-1.35, 3.92, 15.51], [-0.01, 3.12, 17.64], [2.7, 1.56, 7.07], [4.05, 0.78, 9.13], [2.7, 1.56, 11.28], [4.04, 0.78, 13.41], [2.69, 1.56, 15.52], [3.97, 0.72, 17.64], [1.35, 3.89, 7.07], [2.7, 3.12, 9.13], [1.35, 3.89, 11.28], [2.7, 3.12, 13.41], [1.35, 3.89, 15.51], [2.76, 3.1, 17.64], [-2.7, 4.64, 31.39], [4.49, 1.54, 28.95], [0.89, 1.54, 27.87], [2.69, 4.66, 26.79], [-0.91, 1.55, 24.45], [-2.71, 4.66, 22.08], [0.91, 1.52, 21.02], [-0.87, 1.6, 19.86], [2.7, 1.53, 31.39], [1.79, 3.1, 28.95], [3.59, 3.1, 27.87], [2.69, 1.54, 26.79], [1.79, 3.1, 24.45], [2.69, 1.55, 22.07], [3.56, 3.09, 21.01], [1.71, 3.11, 19.86], [0.0, 3.09, 31.39], [-0.91, 4.65, 28.95], [0.89, 4.66, 27.87], [-0.01, 3.1, 26.79], [1.79, -0.01, 24.45], [-0.01, 3.1, 22.09], [3.6, 0.02, 21.01], [-0.88, 4.59, 19.86]], "largest_force_eV_per_A": 0.057}, "run_times": ["structure search with the learned potential PET-MAD and D3 (48 atoms): 93 s on 16 vCPUs (AMD EPYC).", "r²SCAN+rVV10 relaxation of a slab in our DFT code, 3 runs (24 to 48 atoms): 44 to 131 s each on 16 vCPUs (AMD EPYC, Intel Xeon).", "r²SCAN+rVV10 single point of a slab in our DFT code, 3 runs (24 to 48 atoms): 28 to 92 s each on 16 vCPUs (AMD EPYC, Intel Xeon)."]}